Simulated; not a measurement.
{"formula": "RbSrInBr6", "space_group": "P-31c", "property": "effective masses", "method": {"name": "r²SCAN+rVV10 without spin–orbit coupling or phonons, as the bare bands' conductivity masses, averaged over each edge's carriers at 300 K", "program": "The DFT code and BoltzTraP2 26.3.1", "known_error": "We have no test on bands as narrow as its holes', whose masses depend strongly on the functional, and whose real carriers often hop as small polarons, while in our tests the electrons' masses of 12 semiconductors were 8% off HSE06's."}, "notes": ["A carrier's mass is the harmonic mean over directions.", "The distance to the next band is the least at one k-point, among the states within 0.1 eV of the edge.", "A density-of-states mass gives the effective density of states at 300 K, and can lie under the conductivity mass where a band isn't parabolic.", "Spin–orbit coupling on its heavy atoms can change the masses markedly.", "The remaining notes are on the crystal's structure and ground state.", "The gap of a halide in r²SCAN+rVV10 is typically 25 to 35% too narrow, by our tests."], "values": {"electron_mass_mₑ": 0.92, "electron_masses_by_direction_mₑ": {"in the ab plane": 0.86, "along c": 1.1}, "electron_density_of_states_mass_mₑ": 0.82, "effective_density_of_conduction_states_at_300_K_per_cm3": 1.9e+19, "conduction_bottom_at": "Γ", "distance_to_the_next_conduction_band_eV": 0.13, "hole_mass_mₑ": 10, "hole_masses_by_direction_mₑ": {"in the ab plane": 24, "along c": 4.7}, "hole_density_of_states_mass_mₑ": 20, "effective_density_of_valence_states_at_300_K_per_cm3": 2.3e+21, "valence_top_at": "M", "distance_to_the_next_valence_band_eV": 0.0}, "structure": {"cell": {"a": 7.531, "c": 13.799}, "sites": [["Rb", "2b", 0, 0, 0], ["Sr", "2c", "1/3", "2/3", 0.25], ["In", "2d", "2/3", "1/3", 0.25], ["Br", "12i", 0.0348, 0.3888, 0.6345]], "relaxed_in": "r²SCAN+rVV10", "starting_structure": "a calculated one from the Alexandria database"}, "ground_state": {"method": "r²SCAN+rVV10", "program": "dft", "energy_above_hull_meV_per_atom": 51, "magnetic_order": "none"}, "run_times": {"this_property": ["r²SCAN+rVV10 single point with band energies, 6 runs (18 atoms, 18 k-points): from 9 s (bands at 12 k-points) to 45 s (bands at 320 k-points) on 16 vCPUs (Intel Xeon), summing to 2.8 min.", "r²SCAN+rVV10 single point with band energies (18 atoms, 18 k-points, bands at 1 k-point): 7 s on 4 vCPUs (AMD EPYC).", "BoltzTraP2, band interpolation and Boltzmann transport (18 atoms, 18 bands, 358 irreducible k-points): 7 s on 4 vCPUs (Intel Xeon).", "Together these used 45 vCPU-minutes."]}}